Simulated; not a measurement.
{"formula": "Y3RhIr2", "space_group": "P4/mmm", "property": "electric field gradients and quadrupole couplings", "method": {"name": "r²SCAN", "program": "dft", "known_error": "In our tests on 74 crystals, none a known magnet or with a U, 83 quadrupole couplings lay typically 10% from the measured ones, but small ones can be far off, and in four salts with nearly degenerate d orbitals Fe's Mössbauer splittings were mostly 1.6 to 3 times too large."}, "notes": ["Spin–orbit coupling is left out, which can move the gradients at and beside Ir. In our tests it moved some heavy elements' by next to nothing, and Bi's in Bi₂Se₃ by over half.", "The gradients are those of the magnetic state, whose order, uneven filling of the orbitals or slight distortion can give a site a gradient or an asymmetry that the structure's symmetry forbids."], "caution": "Some of these results are doubtful; see the notes after them.", "structure": {"cell": {"a": 3.423, "c": 10.211}, "sites": [["Y", "1a", 0, 0, 0], ["Y", "2g", 0, 0, 0.3326], ["Rh", "1d", 0.5, 0.5, 0.5], ["Ir", "2h", 0.5, 0.5, 0.1683]], "relaxed_in": "r²SCAN", "starting_structure": "a calculated one from the Alexandria database"}, "values": {"sites": null}, "ground_state": {"method": "r²SCAN", "program": "dft", "energy_above_hull_meV_per_atom": 11, "magnetic_order": "ferromagnetic", "kind_of_order_is_decided_in_this_method": false}, "notes_on_the_results": {"notes": ["The gradients are for atoms at rest. Vzz is the tensor's principal value of largest size, in 10²¹ V/m², and η its asymmetry. C_Q is the size of eQVzz/h, for ¹⁹¹Ir, which has spin 3/2 and Q = +816 mb (Stone, IAEA, INDC(NDS)-0833, 2021). A site's number counts its element's sites in the structure's order. None is given as a value, since a gradient at Ir didn't settle.", "The gradient at Ir didn't settle, since its Vzz of about −0.88 changes by 0.30 on a coarser mesh of k-points.", "Vzz at other sites: Y1 +0.14, Y2 +0.45, Rh −1.14.", "At another element's site that isn't called unsure, a coarser mesh of k-points may change the gradient by up to a quarter, or by 0.04 × 10²¹ V/m² where it is small.", "The remaining notes are on the crystal's structure and ground state.", "The magnetic order is undecided, since the lowest states are too close to rank with confidence. DFT often gives a metal weak moments that the real one lacks, so this one's may not be real."]}, "run_times": {"this_property": ["r²SCAN single point with electric field gradients, 2 runs (6 atoms, spin-polarised, 800 eV cutoff): 66 s (3,240 k-points) and 82 s (1,568 k-points) on 16 vCPUs."]}}